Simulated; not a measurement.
{"formula": "Sr2ZnPtO6", "space_group": "I4/m", "property": "relaxed structure and formation energy", "method": {"name": "r²SCAN", "program": "our DFT code", "known_error": "On oxides and halides in our tests, it missed measured formation enthalpies by 0.07 eV per atom and volumes by 1% on average. Its competing phases and elements may have used any of our builds. Put on one zero, their energies agreed within 0.13 meV per atom in nine of ten, but about one magnetic run in fifty ended in another state."}, "notes": ["A learned potential took the relaxation's first steps, and DFT finished it. No distortion of lower symmetry was looked for, except any that an order of spins or orbitals brings, so the crystal may be unstable against one.", "The values with spin–orbit coupling rest on a further run, with no atom moved and the spins started along c. All the others leave it out. In our tests on six compounds, our DFT code and VASP differed by 0.01 eV per atom on average in the coupling's effect on the formation energy.", "The hull is built from a list of measured and predicted phases of these elements, in the same method. Most of those were relaxed by a learned potential and then loosely by DFT, which in a few left the potential's cell as it was.", "In our tests the cohesive energies of 22 transition metals missed by 0.4 eV per atom on average, and a compound carries its elements' errors in proportion.", "The states at the Fermi level are averaged over about 0.1 eV.", "A label such as O1 counts that element's sites, in the structure's order.", "The formation energy is relative to fcc Sr (ferromagnetic in r²SCAN, unlike the real metal; the moments lower that metal by about 8 meV per Sr atom), hcp Zn, fcc Pt and O₂ molecules.", "Our list of phases has no other structure of this formula, so none was compared.", "Without a U, r²SCAN can turn an insulating oxide or halide with moments into a metal.", "The magnetic orders were compared without spin–orbit coupling, which is strong on Pt, and can change which is lowest.", "r²SCAN can give a metal moments that are too large, or that the real one lacks, and can choose the wrong order."], "caution": "Some of these results are doubtful; see the notes after them.", "values": {"formation_energy_eV_per_atom": -1.801, "energy_above_hull_meV_per_atom": 34, "cohesive_energy_eV_per_atom": 4.58, "band_gap_eV": 0.0, "states_at_fermi_level_per_eV_per_atom": 0.39, "unenhanced_sommerfeld_coefficient_mJ_per_K2_per_mol_of_atoms": 0.93, "density_g_per_cm3": 7.12, "volume_Å3_per_atom": 12.39, "magnetic_order": "ferromagnetic", "kind_of_order_is_decided_in_this_method": true, "net_moment_μB_per_formula_unit": 2.0, "formation_energy_with_spin_orbit_eV_per_atom": -1.823, "band_gap_with_spin_orbit_eV": 0.0, "states_at_fermi_level_with_spin_orbit_per_eV_per_atom": null, "dimensions_of_bonding": 3, "is_polar": false, "nearest_neighbours_Å": {"Pt–O": 1.95, "Zn–O": 2.03, "Sr–O": 2.57}, "neighbours": {"Sr": "12 O (4 at 2.57, 4 at 2.77 and 4 at 3.08 Å) [distorted SrO₁₂ cuboctahedron]", "Zn": "6 O (4 at 2.03 and 2 at 2.09 Å) [ZnO₆ octahedron]", "Pt": "6 O (4 at 1.95 and 2 at 1.96 Å) [PtO₆ octahedron]", "O1": "1 Pt at 1.96 Å, 1 Zn at 2.09 Å (Pt–O–Zn 180°) and 4 Sr at 2.77 Å", "O2": "1 Pt at 1.95 Å, 1 Zn at 2.03 Å (Pt–O–Zn 159°) and 4 Sr (2 at 2.57 and 2 at 3.08 Å)"}, "shortest_distances_of_other_pairs_Å": {"Sr–Zn": 3.43, "Sr–Pt": 3.43, "Sr–Sr": 3.91, "Zn–Pt": 3.91}, "lowest_mixture_of_other_formulas": [{"formula": "Sr3ZnPtO6", "space_group": "R-3c", "share_of_atoms": 0.629, "formation_energy_eV_per_atom": -2.246, "structure_is_from": "the Materials Project"}, {"formula": "Sr2Pt3O9", "space_group": "I23", "share_of_atoms": 0.2, "formation_energy_eV_per_atom": -1.404, "structure_is_by_analogy": true}, {"formula": "O2", "space_group": "C2/m", "share_of_atoms": 0.086, "formation_energy_eV_per_atom": -0.028, "structure_is_from": "the Materials Project"}, {"formula": "ZnO", "space_group": "P6_3mc", "share_of_atoms": 0.086, "formation_energy_eV_per_atom": -1.636, "structure_is_from": "the Materials Project"}], "energy_above_that_mixture_meV_per_atom": 34}, "structure": {"cell": {"a": 5.529, "c": 8.111}, "sites": [["Sr", "4d", 0, 0.5, 0.25], ["Zn", "2a", 0, 0, 0], ["Pt", "2b", 0, 0, 0.5], ["O", "4e", 0, 0, 0.2579], ["O", "8h", 0.2083, 0.3026, 0]], "relaxed_in": "r²SCAN", "before_relaxation": {"source": "a calculated one from the Open Quantum Materials Database", "space_group": "I4/m", "cell": {"a": 5.535, "c": 8.172}, "sites": [["Sr", "4d", 0, 0.5, 0.25], ["Zn", "2a", 0, 0, 0], ["Pt", "2b", 0, 0, 0.5], ["O", "4e", 0, 0, 0.2571], ["O", "8h", 0.1991, 0.3095, 0]]}}, "notes_on_the_results": {"notes": ["Through its 12 O, Sr shares faces with 6 Sr, 4 Zn and 4 Pt, and corners with 12 Sr. Through its 6 O, Zn shares faces with 8 Sr, and corners with 6 Pt. Through its 6 O, Pt shares faces with 8 Sr, and corners with 6 Zn.", "By the formula's charges, its Pt has four 5d electrons, and in an octahedron spin–orbit coupling usually leaves such an ion with no moment (J = 0). So the real crystal may well have no moments on Pt, and no order of them. In our tests K₂OsBr₆ and Ba₂YIrO₆ kept their moments even with the coupling, though both are really non-magnetic (Warzanowski et al., doi:10.1103/PhysRevB.108.125120, 2023; and Hammerath et al., arXiv:1707.06027, 2017).", "No value is given for the states at the Fermi level with spin–orbit coupling, since the states vary too steeply with energy there for an average to describe them."]}, "run_times": {"relaxation_and_ground_state": ["The learned potential PET-MAD, first guess at the structure, which DFT may not use (10 atoms): 14 s on 4 vCPUs (AMD EPYC).", "Our DFT code, r²SCAN single point, 7 runs (10 atoms): from 7 s (6×6×6 k-mesh, light settings) to 13 s (144 k-points, spin-polarised, light settings) on 4 vCPUs (AMD EPYC), summing to 70 s.", "Our DFT code, r²SCAN single point, 9 runs (spin-polarised): from 7 s (20 atoms, 100 k-points, light settings) to 99 s (40 atoms, 256 k-points) on 16 vCPUs (AMD EPYC), summing to 3.7 min.", "Our DFT code, r²SCAN relaxation, 7 runs (spin-polarised): from 10 s (10 atoms, 300 k-points, 5 steps) to 4.6 min (40 atoms, 256 k-points, 10 steps) on 16 vCPUs (AMD EPYC), summing to 11 min.", "Our DFT code, r²SCAN single point with band energies, 2 runs (10 atoms, 1,024 k-points, spin-polarised): 13 s (bands at 7 k-points) and 15 s (bands at 242 k-points) on 16 vCPUs (AMD EPYC).", "Our DFT code, r²SCAN single point with density of states (10 atoms, 6×6×6 k-mesh, 12×12×12 k-mesh for the density of states, spin-polarised): 13 s on 16 vCPUs (AMD EPYC).", "Our DFT code, r²SCAN+SOC single point with density of states (10 atoms, 6×6×6 k-mesh, 12×12×12 k-mesh for the density of states): 30 s on 16 vCPUs (AMD EPYC).", "Together these used 4.4 vCPU-hours."]}}